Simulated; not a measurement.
{"formula": "La2Rh2Al", "space_group": "Cmce", "property": "plasma frequency and Fermi velocity", "method": {"name": "r²SCAN", "program": "The DFT code and BoltzTraP2 26.3.1", "known_error": "In our tests on 28 metals, its plasma frequencies missed the measured ones by 13% in the median and were mostly too high, most of all in the magnets Fe and FeSn, at 1.7 and 2.6 times the measured."}, "notes": ["BoltzTraP2 interpolated the bands from 1036 irreducible k-points. The sums over the Fermi surface are at 300 K, without spin–orbit coupling. The plasma frequency is Drude's, unscreened. All electrons are taken to have one mean free path λ, which isn't calculated. Correlations that make electrons heavier are left out."], "caution": "The crystal's structure or ground state is in some doubt; see the notes after the results.", "values": {"plasma_frequency_eV": 3.14, "rms_fermi_velocity_1e5_m_per_s": 3.11, "resistivity_times_mean_free_path_1e-16_ohm_m2": 16.7, "lowest_plasma_frequency_eV": 2.97, "highest_plasma_frequency_eV": 3.27, "resistivity_times_mean_free_path_along_best_axis_1e-16_ohm_m2": 15.5, "resistivity_times_mean_free_path_along_worst_axis_1e-16_ohm_m2": 18.2}, "structure": {"cell": {"a": 5.983, "b": 10.61, "c": 7.045}, "sites": [["La", "8f", 0, 0.16, 0.4153], ["Rh", "8e", 0.25, 0.3998, 0.25], ["Al", "4a", 0, 0, 0]], "relaxed_in": "r²SCAN", "starting_structure": "a calculated one, made by putting other elements into a structure from the Materials Project or the Crystallography Open Database and relaxing it with the learned potential PET-OMat"}, "ground_state": {"method": "r²SCAN", "program": "dft", "energy_above_hull_meV_per_atom": 19, "magnetic_order": "none"}, "notes_on_the_results": {"notes": ["The plasma frequency is 3.27 eV along c, 3.17 along a and 2.97 along b, with a root mean square of 3.14. On their own k-mesh, these sums have 0.87 states per eV and atom at the Fermi level.", "The resistivity times λ is 15.5 × 10⁻¹⁶ Ω m² along c, 16.7 along a and 18.2 along b, with a harmonic mean of 16.7.", "The remaining notes are on the crystal's structure and ground state.", "Another structure of this formula, one from Alexandria in space group C2/c, lies 17 meV per atom below the crystal."]}, "run_times": {"this_property": ["r²SCAN single point with band energies, 7 runs (10 atoms, 240 k-points): from 16 s (bands at 177 k-points) to 37 s (bands at 1,036 k-points) on 16 vCPUs (AMD EPYC), summing to 2.5 min.", "BoltzTraP2, band interpolation and Boltzmann transport, 4 runs (10 atoms, 6 bands): from 2 s (76 irreducible k-points) to 6 s (1,036 irreducible k-points) on 4 vCPUs (AMD EPYC), summing to 14 s.", "Together these used 41 vCPU-minutes."]}}